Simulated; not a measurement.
{"property": "adsorption energy", "adsorbate": "SrCp2", "adsorbate_name": "bis(cyclopentadienyl)strontium", "adsorbate_formula": "C10H10Sr", "surface": "bare Cu(111)", "series": ["Adsorption of the compounds MCp2 on bare Cu(111), changing the central atom M", "Adsorption of SrCp2 on the metals, nitrides and oxides that meet in selective deposition, changing the surface"], "definition": "The energy of the slab with one adsorbate, less those of the relaxed clean slab and the free adsorbate, so that a negative one means binding. It has no zero-point, thermal or spin–orbit term.", "method": "Plane-wave PAW DFT, with a dipole correction and Gaussian smearing of 0.2 eV, extrapolated to none. r²SCAN+rVV10 relaxed the slabs at a cutoff of 570 eV with a shifted 2×2 mesh, and their energies are single points with a shifted 4×4 mesh. rev-vdW-DF2 and vdW-DF2 each relaxed the lowest structure and its references again, with no search of its own (so a looser form may be lower in it) and with the slab scaled to its own lattice, at 510 eV (570 for vdW-DF2). The free adsorbate is in a box, at Γ with 0.01 eV of smearing, relaxed from a conformer that the learned potential OrbMol chose. The DFT code's cutoffs are the middle of a smooth edge, and its single points have its search for lower electronic states. The slab's runs have no spin.", "slab": "The slab was cut from the bulk crystal, with 4 atomic layers. The lowest 2 are held at the bulk's places. Its cell has 64 Cu, and one adsorbate on one side, which is 1.14 per nm².", "search": "The learned potential PET-MAD with D3 and another learned potential proposed poses from 240 starts and 48 further moves. DFT took a few steps in 14 trials, and went on to relax 5. The search was for the whole molecule, and didn't look for its reactions, whose products may lie much lower. A further search with PET-MAD, from 80 more starts, let the molecule's ligands slip on its metal, and DFT's trials include its best whole poses. Starts were put in contact, so a barrier may lie between the gas and a structure here.", "known_errors": "Against 16 measured energies of NH₃ and small organic molecules on Cu, Ag, Au and Pt, r²SCAN+rVV10 failed our check. It missed them by 0.22 eV on average (31% of their mean), always binding too strongly, and changes between like cases by 0.22 eV (42%). The other methods' errors in the energies were 11% in rev-vdW-DF2, 34% in vdW-DF2 and 55% in RPBE (4 cases). None of those adsorbates had Sr. Against the RPA on its own structures, on Cu, Ru, Mo and TiN, r²SCAN+rVV10 bound molecules more strongly by 0.42 eV on average (44%, in 38 cases), and atoms and radicals by 0.45 eV (12%, in 17). rev-vdW-DF2 did so by 21% and 13%. In 70 random cases, two searches that were at least as thorough as this one differed by over 0.05 eV in five (by up to 1.2 eV, or about 50%), and in a sixth only one of them found a minimum with the molecule whole. So a lower structure is missed in a few per cent or more. In 25 cases, 1.3 to 2 times the area moved the energy by 0.02 eV on average (1%), and 0.19 at most. On ten metallic faces two more held layers moved CO's and O's energies by 0.06 eV on average (2%), and by 0.13 at most.", "adsorption_energy_eV": {"r²SCAN+rVV10": -1.41, "rev-vdW-DF2": -1.13, "vdW-DF2": -0.9}, "agreement": "The 3 functionals agree on the sign. They span 0.51 eV, or 36% of r²SCAN+rVV10's value.", "log10_of_the_desorption_rate_per_s": {"about": "Only an estimate, which takes the binding energy for the barrier. Its prefactor of 1e16 per second is assumed, and could be off by two or three powers of ten. Each 0.1 eV of error in the energy is about another, and r²SCAN+rVV10 mostly binds too strongly, so the true rate is probably higher, and may lie outside the range. A reaction may come first.", "150 °C": {"r²SCAN+rVV10": -1, "range_over_the_functionals": [-1, 5]}, "300 °C": {"r²SCAN+rVV10": 4, "range_over_the_functionals": [4, 8]}}, "in_r²SCAN+rVV10": {"geometry": {"about": "A bond here is a distance within 0.4 Å of the sum of two covalent radii, or 0.3 Å with H.", "binding": "Its Sr is bonded to 3 Cu of the surface; 1 of its C is bonded to 1 Cu of the surface.", "bonds_to_the_surface": {"adsorbate Sr (which had bonds to 10 C) to surface Cu": {"ang": [3.03, 3.28, 3.34], "bond_index_ICOBI": [0.1, 0.07, null]}, "adsorbate C (which had bonds to 2 C, 1 H and 1 Sr) to surface Cu": {"ang": [2.32], "bond_index_ICOBI": [0.16]}}, "height_of_its_lowest_C_over_the_outermost_Cu_ang": 2.5, "its_most_changed_bonds_free_and_adsorbed_ang": {"Sr–C": [[2.789, 2.995], [2.784, 2.933], [2.783, 2.927], [2.789, 2.862]], "C–C": [[1.414, 1.393], [1.413, 1.393], [1.414, 1.434], [1.414, 1.433]], "C–H": [[1.082, 1.101], [1.082, 1.084], [1.082, 1.084], [1.081, 1.082]]}, "largest_move_in_the_slab_but_for_H_ang": {"Cu": 0.23}, "shortest_distance_to_its_periodic_images_ang": 3.09}, "parts_of_the_energy_eV": {"straining_the_slab": 0.14, "straining_the_adsorbate": 0.41, "between_its_periodic_images_without_the_slab": -0.02, "joining_the_two_in_those_shapes": -1.94}, "rVV10's_term_within_the_whole_eV": -0.73, "bader_charges_e": {"net_on_the_adsorbate's_atoms": 0.19, "at_its_closest_bonds_before_and_after": {"adsorbate Sr (which had bonds to 10 C)": [1.54, 1.48], "adsorbate C (which had bonds to 2 C, 1 H and 1 Sr)": [-0.17, -0.24], "surface Cu": [-0.03, -0.17]}}, "dipole_of_the_free_adsorbate_debye": 2.75, "work_function_clean_and_covered_eV": [4.93, 4.67], "d_band_centre_of_the_clean_site_from_the_fermi_level_eV": {"Cu": -2.6}, "other_relaxed_structures": [{"binding": "Its C is near enough to the surface's Cu for a long or partial bond.", "closest_bonds": ["adsorbate C (which had bonds to 2 C, 1 H and 1 Sr) to surface Cu, 2.50 Å"], "energy_from_the_same_zero_eV": -0.97}], "structure": {"about": "In Å, from the slab's nearest atom, with z along the outward normal.", "cell_ang": [[10.07, 0.0, 0.0], [-5.035, 8.721, 0.0], [0.0, 0.0, 27.0]], "adsorbate": ["Sr 2.36 0.94 2.56", "C -0.52 0.89 3.10", "C 0.18 0.66 4.29", "C 0.77 -0.64 4.23", "C 0.43 -1.22 3.00", "C -0.36 -0.27 2.27", "H -1.12 1.75 2.87", "H 0.25 1.34 5.13", "H 1.35 -1.11 5.01", "H 0.66 -2.22 2.68", "H -1.17 -0.60 1.60", "C 4.48 2.82 2.95", "C 5.12 1.55 3.00", "C 4.66 0.88 4.15", "C 3.75 1.72 4.82", "C 3.63 2.92 4.08", "H 4.68 3.61 2.24", "H 5.89 1.20 2.32", "H 5.00 -0.10 4.49", "H 3.26 1.51 5.76", "H 3.04 3.78 4.35"], "nearest_atoms_of_the_slab": ["Cu 0.00 0.00 0.00", "Cu -2.57 -0.01 -0.26", "Cu -1.31 -2.21 -0.26", "Cu 5.01 4.36 -0.24", "Cu 6.27 2.17 -0.24", "Cu 4.99 0.00 -0.21", "Cu 1.25 -2.20 -0.22", "Cu 3.74 2.17 -0.22", "Cu 2.50 -0.02 -0.31", "Cu -1.29 2.19 -0.23", "Cu 1.23 2.18 -0.26", "Cu 2.48 4.34 -0.21", "Cu -3.82 -2.19 -0.22", "Cu 7.52 4.35 -0.22"]}}, "as_the_other_functionals_relaxed_it": {"rev-vdW-DF2": {"lattice_longer_by_percent": 1.3, "bond_from_its_Sr_to_Cu_ang": 3.15}, "vdW-DF2": {"lattice_longer_by_percent": 5.4, "binding": "Its Sr is bonded to 2 Cu of the surface.", "bond_from_its_Sr_to_Cu_ang": 3.32}}, "orbital_levels_from_the_vacuum_eV": {"about": "An empty level within 1.2 eV of the vacuum is left out.", "r²SCAN+rVV10": {"free_adsorbate": {"highest_filled": -5.29, "lowest_empty": -1.2}}}, "runs_below": "They are those on the slab with its adsorbate, and any that ran out of memory. The references' had like inputs, and are left out with their warnings. The first steps were stopped after six on purpose, which the DFT code can call a failure.", "run_times": ["relaxations with a learned potential, and not DFT (85 atoms): 33 s on one shared H100.", "search for poses with the learned potential PET-MAD-S 1.6.0 and D3, 2 runs (85 atoms): 1,004 to 1,207 s each on 16 vCPUs (AMD EPYC).", "r²SCAN+rVV10 first steps from several poses in the DFT code, 4 runs (85 atoms): 501 to 1,138 s each on 8 vCPUs (AMD EPYC).", "r²SCAN+rVV10 relaxation, 7 runs (85 atoms): 396 to 1,246 s each on 8 vCPUs (AMD EPYC).", "r²SCAN+rVV10 single point, 6 runs (85 atoms): 280 to 852 s each on 16 vCPUs (AMD EPYC).", "rev-vdW-DF2 relaxation (85 atoms): 242 s on 8 vCPUs (AMD EPYC).", "rev-vdW-DF2 single point (85 atoms): 109 s on 16 vCPUs (AMD EPYC).", "vdW-DF2 relaxation (85 atoms): 622 s on 8 vCPUs (AMD EPYC).", "vdW-DF2 single point (85 atoms): 173 s on 16 vCPUs (AMD EPYC)."]}